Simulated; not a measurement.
{"formula": "ScCoRuP2", "space_group": "I-4m2", "property": "relaxed structure and formation energy", "method": {"name": "r²SCAN", "program": "dft", "known_error": "On compounds other than oxides and halides in our tests, it missed measured formation enthalpies by 0.06 eV per atom and volumes by 1.6% on average. Its competing phases and elements may have used any of our builds. Put on one zero, their energies agreed within 0.13 meV per atom in nine of ten, but about one magnetic run in fifty ended in another state."}, "notes": ["A learned potential took the relaxation's first steps, and DFT finished it. No distortion of lower symmetry was looked for, except any that an order of spins or orbitals brings, so the crystal may be unstable against one.", "The hull is built from a list of measured and predicted phases of these elements, in the same method. Most of those were relaxed by a learned potential and then loosely by DFT, which in a few left the potential's cell as it was.", "In our tests the cohesive energies of 22 transition metals missed by 0.4 eV per atom on average, and a compound carries its elements' errors in proportion.", "The states at the Fermi level are averaged over about 0.1 eV.", "Our list of phases has no other structure of this formula, so none was compared.", "r²SCAN puts the magnetic metals Cr, Fe and Co too low in energy beside many of their compounds, so one that has been made can seem unstable, most of all where that element is among its competing phases. In our tests, the formation energies of CoSb, Co₂P, Zr₂Co, HfCo₂, FeGe, FeSi and Cr₃Si lay about 0.1 to 0.2 eV per atom above measured ones, but those of Pt's alloys with Cr or Fe (CrPt₃, FePt, FePt₃ and Fe₃Pt) lay about as far below."], "structure": {"cell": {"a": 3.801, "c": 9.412}, "sites": [["Sc", "2a", 0, 0, 0], ["Co", "2c", 0, 0.5, 0.25], ["Ru", "2d", 0, 0.5, 0.75], ["P", "4e", 0, 0, 0.3818]], "relaxed_in": "r²SCAN", "before_relaxation": {"source": "a calculated one from the Alexandria database", "space_group": "I-4m2", "cell": {"a": 3.825, "c": 9.466}, "sites": [["Sc", "2a", 0, 0, 0], ["Co", "2c", 0, 0.5, 0.25], ["Ru", "2d", 0, 0.5, 0.75], ["P", "4e", 0, 0, 0.3824]]}}, "values": {"formation_energy_eV_per_atom": -0.961, "energy_above_hull_meV_per_atom": 62, "cohesive_energy_eV_per_atom": 5.33, "band_gap_eV": 0.0, "states_at_fermi_level_per_eV_per_atom": 0.41, "unenhanced_sommerfeld_coefficient_mJ_per_K2_per_mol_of_atoms": 0.96, "density_g_per_cm3": 6.52, "volume_Å3_per_atom": 13.6, "magnetic_order": "none", "dimensions_of_bonding": 3, "is_polar": false, "nearest_neighbours_Å": {"P–P": 2.22, "Co–P": 2.27, "Ru–P": 2.27, "Sc–P": 2.91}, "neighbours": {"Sc": "8 P at 2.91 Å, 4 Co at 3.02 Å and 4 Ru at 3.02 Å [2 more P at 3.59 Å]", "Co": "4 P at 2.27 Å, 4 Ru at 2.69 Å and 4 Sc at 3.02 Å [CoP₄ tetrahedron, angles 107 to 114°]", "Ru": "4 P at 2.27 Å, 4 Co at 2.69 Å and 4 Sc at 3.02 Å [RuP₄ tetrahedron, angles 107 to 114°]", "P": "1 P at 2.22 Å, 2 Co at 2.27 Å, 2 Ru at 2.27 Å and 4 Sc at 2.91 Å"}, "shortest_distances_of_other_pairs_Å": {"Sc–Sc": 3.8, "Co–Co": 3.8, "Ru–Ru": 3.8}, "lowest_mixture_of_other_formulas": [{"formula": "ScRu2P2", "space_group": "I4/mmm", "share_of_atoms": 0.467, "formation_energy_eV_per_atom": -1.043, "structure_is_by_analogy": true}, {"formula": "ScCo5P3", "space_group": "Pnma", "share_of_atoms": 0.36, "formation_energy_eV_per_atom": -0.786, "structure_is_from": "the Materials Project"}, {"formula": "ScP", "space_group": "Fm-3m", "share_of_atoms": 0.133, "formation_energy_eV_per_atom": -1.693, "structure_is_from": "the Materials Project"}, {"formula": "RuP2", "space_group": "Pnnm", "share_of_atoms": 0.04, "formation_energy_eV_per_atom": -0.69, "structure_is_from": "the Materials Project"}], "energy_above_that_mixture_meV_per_atom": 62}, "notes_on_the_results": {"notes": ["Through its 8 P, Sc shares faces with 4 Sc, edges with 4 Sc, 4 Co and 4 Ru, and corners with 8 Co and 8 Ru. Through its 4 P, Co shares edges with 4 Sc and 4 Ru, and corners with 8 Sc and 4 Co (Co–P–Co 114°). Through its 4 P, Ru shares edges with 4 Sc and 4 Co, and corners with 8 Sc and 4 Ru (Ru–P–Ru 114°).", "The formation energy is relative to hcp Sc (ferromagnetic in r²SCAN, unlike the real metal; the moments lower that metal by about 40 meV per Sc atom), ferromagnetic fcc Co (lower in r²SCAN than its usual form), hcp Ru and black P (measured enthalpies usually start from red P or else from white P, which lies higher).", "No lower state came from starting with parallel or opposed spins."]}, "run_times": {"relaxation_and_ground_state": ["The learned potential PET-OMat, first guess at the structure, which DFT may not use (5 atoms): 7 s on 4 vCPUs (Intel Xeon).", "r²SCAN single point, 9 runs: from 7 s (5 atoms, 512 k-points, light settings) to 28 s (10 atoms, 256 k-points, spin-polarised, light settings) on 4 vCPUs (AMD EPYC), summing to 1.9 min.", "r²SCAN single point (10 atoms, 288 k-points, spin-polarised, light settings): 16 s on 16 vCPUs (AMD EPYC).", "r²SCAN relaxation (5 atoms, 576 k-points, 6 steps): 14 s on 4 vCPUs (AMD EPYC).", "r²SCAN single point with band energies (5 atoms, 600 k-points, bands at 284 k-points): 19 s on 4 vCPUs (AMD EPYC).", "Together these used 14 vCPU-minutes."]}}